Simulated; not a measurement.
{"formula": "Na2CaI2Br2", "space_group": "C2/m", "property": "Bader charges", "method": {"name": "r²SCAN+rVV10, with Bader's analysis of the density", "program": "our DFT code", "known_error": "In our tests on over 100 crystals, our DFT code's and VASP's mean charges of an element differed by 0.01 e in the median, and by about 0.3 e at most, in perchlorates, where our DFT code's match a calculation with all the electrons."}, "notes": ["A Bader charge is not an oxidation state: in a salt it's usually smaller, and in an alloy it also counts how the atoms share the space.", "Our own script averages the atoms' charges, and gives any maximum of the density on a bond between two like atoms of a non-metal or metalloid to those atoms.", "The values leave out spin–orbit coupling.", "The remaining notes are on the crystal's structure and ground state.", "The gap of a halide in r²SCAN+rVV10 is typically 25 to 35% too narrow, by our tests.", "With spin–orbit coupling a gap in r²SCAN+rVV10 is usually too narrow, so it needn't be nearer the real one than the gap without."], "values": {"mean_charges_e": {"Na": 0.87, "Ca": 1.55, "I": -0.8, "Br": -0.84}, "mean_basin_volumes_Å3": {"Na": 10.1, "Ca": 14.3, "I": 53.7, "Br": 43.5}}, "structure": {"cell": {"a": 15.323, "b": 4.287, "c": 7.672, "beta": 114.38}, "sites": [["Na", "4i", 0.2747, 0, 0.2789], ["Ca", "2a", 0, 0, 0], ["I", "4i", 0.1129, 0, 0.4318], ["Br", "4i", 0.3681, 0, 0.0098]], "relaxed_in": "r²SCAN+rVV10", "starting_structure": "a calculated one from the Alexandria database"}, "ground_state": {"method": "r²SCAN+rVV10", "program": "our DFT code", "energy_above_hull_meV_per_atom": 57, "magnetic_order": "none"}, "run_times": {"this_property": ["Our DFT code, r²SCAN+rVV10 single point with Bader charges (7 atoms, 200 k-points): 30 s on 4 vCPUs (Intel Xeon)."]}}